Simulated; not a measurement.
{"material": "amorphous SiO₂/largely crystalline HfO₂ with an oxide layer of C, at 10.9×10¹⁴ cations/cm²", "family": "thinner and thicker dipole layers between amorphous silica and largely crystalline hafnia", "design": {"dopant": "C", "codopant": null, "share": 50, "cations": 12}, "added_cations_1e14_per_cm2": {"C": 10.88}, "method": "Learned potentials made this structure. NEP89 quenched the two films, and PET-MAD relaxed them, and then, with every mass set to 25 u, melted the middle of the stack at 5000 K, held it at 3200 K for 4.5 ps, cooled it to 1400 K in 9 ps and then to 100 K, and relaxed it. r²SCAN at 500 eV (PAW, Γ point, dipole correction) then relaxed it for up to 12 steps, towards 0.12 eV/Å. Atoms tagged 0 stayed where the potentials put them, and those tagged 2 moved as one body. The undoped stacks' and crystalline oxides' values were calculated beforehand in the DFT code, with the same PAW files. A threshold shift is the vacuum step of a blank, which is the same stack with a layer of HfO₂, less this stack's. In trials with C alone, at eight cations a cell, no chain of bonds joined the silica to the hafnia in 12 of 16 cells. The shift of such a cell is that of two separate faces with the oxide between them, and not of a bonded gate stack. About half of the carbon was free CO₂. The blank's layer has as many cations as this one. What HSE06 adds to the blank is taken from a blank with eight. No cell was tested for whether bonds still join the silica to the hafnia.", "check_against_measurements": "At this dose the method failed its check. With La, Al and Y, mean shifts from the blank were 0.37 V off, where predicting no shift gives 0.29, though the three came out in the measured order. From the stack with no layer, which wasn't the check's zero, they were 0.20 V off. The measured values were interpolated or scaled from other doses, and the other elements and quantities are unchecked at this one. No measured shift was compared for C.", "limits": "There is no silicon channel, gate metal or fixed charge, and the layer was put at the interface by hand. The potentials have no explicit long-range electrostatics. PET-MAD's energies favour large dipoles more than r²SCAN's do, so it probably exaggerates differences between layers. The slab's free faces can set its gap. The melt's height is fixed by an assumed volume for each oxide, which the added thickness mostly repeats.", "note": "This is one small glass. Its step scatters from glass to glass by 0.6 to 1.2 V, depending on the layer, so only the mean of many is a prediction. A state's shares are as the DFT code divides it among the atoms, and another division would give other shares.", "zero_of_the_shifts": "The blank only adds HfO₂ to HfO₂, which should shift nothing, yet its vacuum step lies 0.41 ± 0.05 V from that of the stack with no layer, for an unknown cause. So the zero of these shifts is unsure by about that much, and those from the blank were mostly more negative than the measured ones.", "left_out_of_the_mean_because": "the gap was under 0.2 eV", "r2SCAN": {"vacuum_step_hafnia_less_silica_eV": -0.896, "slab_gap_eV": 0.013, "highest_filled_state_shares": {"Si": 0.04, "O": 0.96, "Hf": 0.0, "C": 0.0}, "lowest_empty_state_shares": {"Si": 0.01, "O": 0.98, "Hf": 0.0, "C": 0.0}, "threshold_shift_V": -0.858, "largest_force_left_eV_per_angstrom": 0.619, "dopants": {"C": {"effective_coordination_number": 1.83, "oxygen_bond_angstrom": 1.155, "share_of_its_oxygens_on_Si": 0.0, "share_of_its_oxygens_on_Hf": 0.18}}, "Si_O_Si_bridges": 47, "oxygens_on_one_Si": 2, "O_O_bonds": 1}, "structure_from_the_learned_potentials": {"cell_angstrom": [10.5, 10.5, 32.0], "elements": "Si O O O O O O O O O Si O Si O O Si Si Si O O O O Si O O O O O Si O O Si O O O Si Si O O O O O O O O Si O Si O O Si Si Si O Si Si Si Si O O Si O O Si O O O Si O O Si O O O Hf Hf Hf O O Hf Hf O O O O Hf O O O Hf O O Hf O O O Hf O O Hf Hf Hf O Hf O O O O Hf O Hf O O O Hf Hf O O O O Hf O Hf O Hf O O O O Hf O O O O O O O Hf O O O O Hf Hf O O C C C O C C C O C O C O O O C O O O O O C O O O C O O O O O O O O C", "tags": "101111111000101100001001001001001111110001001000101111111000110011000111211211111111222211121212121221211221222221112122212122121222112111211222111111111111111111111111111111111111", "positions_angstrom": [[6.818, 4.344, 11.474], [1.604, 3.578, 8.508], [8.98, 1.696, 9.411], [10.276, 3.592, 10.503], [5.948, 4.607, 10.106], [8.194, 9.684, 9.683], [7.213, 0.447, 11.852], [3.29, 4.942, 12.723], [5.658, 9.342, 10.364], [5.848, 6.997, 8.87], [1.526, 3.075, 6.975], [8.261, 9.441, 5.243], [9.209, 2.409, 10.825], [1.726, 1.472, 6.909], [9.861, 6.866, 11.841], [0.607, 7.837, 11.553], [8.939, 3.014, 5.89], [4.393, 4.19, 6.917], [9.164, 0.213, 7.366], [5.529, 4.785, 5.858], [4.048, 0.91, 10.436], [5.599, 0.946, 6.072], [9.341, 0.075, 5.749], [0.268, 9.29, 12.209], [7.541, 5.536, 7.428], [2.897, 3.779, 6.311], [2.311, 2.799, 10.831], [0.413, 10.182, 5.487], [8.28, 0.438, 8.687], [1.983, 7.206, 12.168], [4.138, 5.215, 8.149], [7.196, 8.347, 5.876], [3.953, 2.297, 12.745], [7.604, 8.257, 11.721], [0.891, 0.131, 10.006], [0.6, 0.261, 11.618], [1.535, 9.293, 9.328], [5.82, 4.09, 12.719], [1.435, 9.415, 7.727], [3.192, 10.084, 5.839], [8.231, 4.339, 5.186], [9.955, 1.376, 11.854], [5.116, 2.912, 7.612], [6.744, 0.899, 8.402], [8.379, 6.749, 9.626], [7.1, 5.345, 5.868], [7.702, 2.66, 6.913], [7.386, 6.855, 8.372], [3.049, 9.088, 9.864], [7.171, 6.848, 5.188], [1.307, 3.784, 10.07], [4.975, 5.757, 9.446], [3.115, 1.615, 11.544], [7.869, 3.138, 11.35], [4.378, 10.0, 9.686], [8.356, 6.921, 11.25], [7.15, 9.643, 10.983], [1.708, 10.411, 6.471], [7.702, 8.119, 7.405], [9.097, 1.572, 5.098], [4.331, 3.789, 13.176], [10.413, 2.383, 19.144], [4.488, 10.1, 8.068], [6.295, 1.896, 7.21], [0.735, 8.028, 9.934], [2.028, 0.668, 12.281], [5.653, 8.899, 5.893], [4.717, 10.113, 6.459], [10.487, 3.394, 6.4], [1.716, 5.264, 10.532], [2.776, 5.943, 11.534], [4.053, 6.34, 10.629], [4.719, 5.97, 26.902], [1.168, 5.967, 23.224], [5.169, 5.968, 21.608], [6.158, 9.473, 25.375], [10.428, 2.476, 21.611], [3.698, 5.965, 23.02], [1.225, 7.716, 21.289], [7.838, 0.719, 22.737], [2.597, 7.718, 22.74], [3.703, 9.471, 23.016], [6.416, 2.465, 23.218], [6.423, 5.972, 23.229], [2.277, 5.972, 26.851], [0.907, 2.472, 25.37], [9.97, 9.471, 26.902], [5.043, 0.722, 25.084], [4.024, 7.723, 21.22], [5.182, 2.471, 21.584], [8.955, 2.469, 23.018], [10.292, 7.722, 25.087], [2.6, 0.72, 22.734], [5.044, 7.721, 25.088], [6.475, 4.224, 21.288], [10.293, 4.222, 25.086], [5.175, 9.469, 21.597], [2.277, 2.472, 26.843], [9.269, 7.724, 21.224], [8.823, 4.22, 26.479], [6.16, 2.471, 25.38], [7.844, 4.222, 22.739], [9.97, 5.971, 26.902], [7.844, 7.715, 22.744], [6.486, 7.717, 21.277], [5.043, 4.22, 25.088], [2.319, 0.719, 24.888], [1.222, 0.734, 21.286], [0.908, 5.972, 25.376], [2.277, 9.475, 26.848], [3.571, 4.219, 26.476], [7.528, 2.474, 26.858], [7.571, 4.217, 24.895], [4.017, 4.214, 21.214], [2.592, 4.215, 22.734], [10.432, 5.973, 21.597], [7.571, 0.727, 24.895], [1.174, 2.472, 23.229], [7.57, 7.721, 24.894], [4.718, 9.471, 26.899], [3.571, 0.72, 26.474], [9.257, 4.22, 21.2], [6.157, 5.97, 25.378], [6.485, 0.717, 21.263], [3.572, 7.72, 26.477], [7.528, 9.475, 26.848], [4.028, 0.714, 21.203], [2.321, 4.223, 24.889], [1.172, 9.471, 23.226], [8.822, 7.721, 26.478], [9.971, 2.47, 26.899], [10.292, 0.721, 25.084], [0.098, 6.008, 19.157], [1.214, 4.209, 21.28], [4.718, 2.469, 26.902], [3.707, 2.465, 23.006], [6.412, 9.472, 23.222], [10.423, 9.467, 21.616], [7.528, 5.972, 26.85], [8.944, 9.472, 23.026], [8.958, 5.966, 23.014], [2.32, 7.721, 24.893], [0.908, 9.472, 25.374], [8.824, 0.721, 26.478], [9.263, 0.718, 21.21], [3.876, 7.488, 14.981], [5.547, 5.858, 19.126], [5.74, 1.862, 18.216], [7.114, 10.388, 14.409], [2.66, 10.126, 15.432], [1.679, 0.234, 15.498], [10.06, 5.403, 18.32], [2.473, 2.832, 17.672], [5.929, 5.754, 18.079], [3.076, 6.979, 15.642], [0.7, 0.851, 15.606], [6.624, 8.986, 18.604], [8.827, 1.4, 17.772], [8.476, 6.802, 14.969], [5.538, 2.552, 19.137], [9.614, 1.885, 18.453], [8.199, 0.241, 14.633], [9.5, 4.824, 17.498], [7.588, 8.624, 18.091], [3.012, 1.812, 17.797], [0.956, 9.526, 18.152], [0.481, 9.485, 19.164], [9.716, 3.417, 14.664], [1.921, 3.842, 17.56], [4.776, 4.706, 15.497], [9.48, 7.379, 14.982], [4.235, 3.65, 14.879], [6.027, 9.999, 14.31], [7.598, 5.673, 11.899], [5.644, 9.356, 19.117], [2.278, 6.483, 16.329], [10.487, 7.953, 15.03], [7.487, 3.193, 15.263], [5.956, 1.192, 17.31], [8.599, 3.298, 14.95]]}, "structure_after_r2SCAN": {"cell_angstrom": [10.5, 10.5, 32.0], "elements": "Si O O O O O O O O O Si O Si O O Si Si Si O O O O Si O O O O O Si O O Si O O O Si Si O O O O O O O O Si O Si O O Si Si Si O Si Si Si Si O O Si O O Si O O O Si O O Si O O O Hf Hf Hf O O Hf Hf O O O O Hf O O O Hf O O Hf O O O Hf O O Hf Hf Hf O Hf O O O O Hf O Hf O O O Hf Hf O O O O Hf O Hf O Hf O O O O Hf O O O O O O O Hf O O O O Hf Hf O O C C C O C C C O C O C O O O C O O O O O C O O O C O O O O O O O O C", "tags": "101111111000101100001001001001001111110001001000101111111000110011000111211211111111222211121212121221211221222221112122212122121222112111211222111111111111111111111111111111111111", "positions_angstrom": [[6.805, 4.32, 11.448], [1.604, 3.578, 8.508], [8.99, 1.688, 9.406], [10.269, 3.588, 10.514], [5.93, 4.601, 10.095], [8.195, 9.682, 9.689], [7.215, 0.408, 11.84], [3.282, 4.94, 12.702], [5.639, 9.346, 10.378], [5.848, 6.997, 8.87], [1.526, 3.075, 6.975], [8.261, 9.441, 5.243], [9.204, 2.404, 10.816], [1.726, 1.472, 6.909], [9.853, 6.824, 11.831], [0.584, 7.804, 11.532], [8.939, 3.014, 5.89], [4.393, 4.19, 6.917], [9.164, 0.213, 7.366], [5.529, 4.785, 5.858], [4.023, 0.892, 10.45], [5.599, 0.946, 6.072], [9.341, 0.075, 5.749], [0.228, 9.253, 12.192], [7.541, 5.536, 7.428], [2.897, 3.779, 6.311], [2.274, 2.767, 10.827], [0.413, 10.182, 5.487], [8.28, 0.438, 8.687], [1.965, 7.195, 12.156], [4.138, 5.215, 8.149], [7.196, 8.347, 5.876], [3.893, 2.285, 12.758], [7.594, 8.225, 11.706], [0.862, 0.097, 10.004], [0.566, 0.228, 11.61], [1.523, 9.27, 9.319], [5.811, 4.029, 12.691], [1.435, 9.415, 7.727], [3.192, 10.084, 5.839], [8.231, 4.339, 5.186], [9.919, 1.342, 11.843], [5.116, 2.912, 7.612], [6.744, 0.899, 8.402], [8.372, 6.726, 9.631], [7.1, 5.345, 5.868], [7.702, 2.66, 6.913], [7.386, 6.855, 8.372], [3.036, 9.072, 9.861], [7.171, 6.848, 5.188], [1.295, 3.773, 10.063], [4.97, 5.76, 9.435], [3.073, 1.59, 11.548], [7.848, 3.111, 11.321], [4.357, 9.993, 9.679], [8.345, 6.882, 11.254], [7.14, 9.595, 10.963], [1.708, 10.411, 6.471], [7.702, 8.119, 7.405], [9.097, 1.572, 5.098], [4.31, 3.779, 13.128], [11.089, 2.424, 18.699], [4.488, 10.1, 8.068], [6.295, 1.896, 7.21], [0.726, 7.997, 9.918], [1.988, 0.638, 12.282], [5.653, 8.899, 5.893], [4.717, 10.113, 6.459], [10.487, 3.394, 6.4], [1.716, 5.249, 10.524], [2.77, 5.943, 11.514], [4.044, 6.345, 10.616], [5.628, 6.073, 26.491], [2.07, 6.068, 22.8], [6.052, 6.075, 21.202], [7.067, 9.576, 24.964], [11.309, 2.58, 21.203], [4.593, 6.073, 22.615], [2.101, 7.813, 20.867], [8.72, 0.827, 22.328], [3.48, 7.824, 22.331], [4.598, 9.579, 22.614], [7.32, 2.574, 22.796], [7.328, 6.078, 22.809], [3.186, 6.075, 26.44], [1.816, 2.576, 24.959], [10.879, 9.575, 26.491], [5.952, 0.826, 24.673], [4.901, 7.831, 20.809], [6.053, 2.578, 21.187], [9.855, 2.574, 22.6], [11.201, 7.826, 24.676], [3.48, 0.826, 22.325], [5.953, 7.824, 24.677], [7.35, 4.33, 20.865], [11.202, 4.326, 24.675], [6.045, 9.579, 21.207], [3.186, 2.576, 26.432], [10.141, 7.836, 20.82], [9.732, 4.324, 26.068], [7.07, 2.575, 24.969], [8.726, 4.327, 22.329], [10.879, 6.075, 26.49], [8.729, 7.825, 22.338], [7.369, 7.822, 20.852], [5.952, 4.324, 24.676], [3.228, 0.823, 24.477], [2.089, 0.84, 20.869], [1.817, 6.076, 24.965], [3.186, 9.579, 26.437], [4.48, 4.323, 26.065], [8.437, 2.578, 26.447], [8.48, 4.321, 24.484], [4.887, 4.328, 20.799], [3.472, 4.325, 22.322], [11.305, 6.08, 21.196], [8.48, 0.831, 24.484], [2.073, 2.583, 22.803], [8.479, 7.825, 24.483], [5.627, 9.574, 26.488], [4.48, 0.824, 26.062], [10.127, 4.327, 20.782], [7.066, 6.074, 24.966], [7.353, 0.822, 20.85], [4.481, 7.824, 26.066], [8.437, 9.579, 26.437], [4.894, 0.816, 20.788], [3.23, 4.327, 24.478], [2.077, 9.573, 22.805], [9.731, 7.825, 26.067], [10.88, 2.574, 26.488], [11.201, 0.825, 24.673], [0.636, 6.141, 18.75], [2.088, 4.315, 20.847], [5.628, 2.573, 26.491], [4.6, 2.574, 22.595], [7.313, 9.574, 22.802], [11.301, 9.576, 21.21], [8.437, 6.076, 26.439], [9.839, 9.586, 22.623], [9.856, 6.071, 22.608], [3.229, 7.825, 24.482], [1.817, 9.575, 24.963], [9.732, 0.825, 26.067], [10.125, 0.818, 20.782], [4.544, 7.709, 13.784], [6.323, 5.981, 18.704], [6.227, 1.911, 17.858], [7.0, 10.684, 14.376], [3.014, 10.349, 15.107], [2.168, 0.614, 15.329], [10.436, 5.471, 18.099], [2.948, 3.45, 17.431], [6.576, 5.912, 17.612], [3.757, 7.463, 14.599], [1.326, 1.387, 15.579], [7.553, 9.096, 18.395], [9.228, 1.392, 17.77], [8.501, 7.764, 14.932], [6.24, 2.668, 18.748], [10.141, 1.893, 18.255], [8.139, 0.3, 14.606], [9.738, 4.839, 17.434], [8.583, 8.763, 18.0], [3.527, 2.462, 17.636], [1.72, 9.343, 17.732], [1.306, 9.448, 18.769], [9.517, 3.756, 14.244], [2.359, 4.428, 17.228], [4.739, 4.816, 15.384], [9.512, 8.312, 15.095], [4.273, 3.702, 14.851], [5.849, 10.564, 14.251], [7.578, 5.642, 11.906], [6.492, 9.444, 18.747], [2.974, 7.21, 15.422], [10.53, 8.839, 15.286], [7.542, 3.402, 15.414], [6.23, 1.179, 16.974], [8.529, 3.576, 14.822]]}, "run_times": ["melt and quench of 2 cells with the learned potential PET-MAD, 64 runs (180 atoms): 2,877 to 6,051 s each on 4 vCPUs (AMD EPYC, Intel Xeon).", "r²SCAN relaxation, 117 runs (180 atoms): 285 to 1,718 s each on 16 vCPUs (AMD EPYC, Intel Xeon).", "HSE06 single point, 3 runs (180 atoms): 545 to 676 s each on 16 vCPUs (AMD EPYC).", "r²SCAN relaxation, 4 runs (180 atoms): 902 to 1,943 s each on 16 vCPUs (AMD EPYC, Intel Xeon)."]}